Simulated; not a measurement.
{"formula": "Mo2AsP3", "space_group": "Cm", "property": "orbital make-up of the electronic states", "method": {"name": "r²SCAN, with Löwdin's projections of the states", "program": "our DFT code", "known_error": "In our tests on 61 crystals, our DFT code and VASP agreed within 0.05 eV on a centre and 1 point on a share nine times in ten, but another choice of orbitals often changes a share by 10 to 60% of itself, and typically moves a centre by 0.1 eV, or by 0.3 for an early metal's d and 0.7 for a metal's p."}, "notes": ["Our DFT code projects the states on free atoms' orbitals, made orthogonal by Löwdin's method, and our own script averages over energy, so counts and shares are approximate.", "A shell's centre is the mean energy of the middle 80% of its filled states, over all its element's atoms, and its marks are the means around their 10% and 90% points. Its count includes its share of the bonds, so a formally empty shell has one too.", "Energies are from the Fermi level, and states are counted down to −17 eV. A shell may have gaps between its marks, so its centre is a mean and needn't be a level. Weight in a distant band can pull a mark far out, and the centre too.", "Densities of states are of both spins, and are converged to about 5%, except beside narrow peaks and in dips. Those at the Fermi level are averaged over about 0.1 eV, so beside a steep edge they take in its tail.", "The rest of the states lies in shells that aren't named, such as most elements' outer s, or in no orbital, as between the atoms. Most metals' empty p shells aren't projected on, so their neighbours' counts and shares take in part of that weight."], "structure": {"cell": {"a": 11.361, "b": 3.182, "c": 5.079, "beta": 90.8}, "sites": [["Mo", "2a", 0, 0, 0], ["Mo", "2a", 0.1818, 0, 0.5093], ["As", "2a", 0.388, 0, 0.3082], ["P", "2a", 0.5253, 0, 0.6345], ["P", "2a", 0.6588, 0, 0.1267], ["P", "2a", 0.789, 0, 0.8123]], "relaxed_in": "r²SCAN", "starting_structure": "a calculated one from the Materials Project"}, "values": {"filled_shells": {"Mo 4d": {"electrons_per_atom": 5.5, "centre_eV": -3.08, "lower_mark_eV": -7.7, "upper_mark_eV": -0.8}, "As 4s": {"electrons_per_atom": 1.6, "centre_eV": -11.51, "lower_mark_eV": -14.1, "upper_mark_eV": -6.3}, "As 4p": {"electrons_per_atom": 3.3, "centre_eV": -4.07, "lower_mark_eV": -8.6, "upper_mark_eV": -1.6}, "P 3p": {"electrons_per_atom": 3.3, "centre_eV": -4.54, "lower_mark_eV": -8.8, "upper_mark_eV": -2.0}}, "states_at_the_fermi_level_per_eV_per_atom": 0.17, "mean_states_per_eV_per_atom_in_ranges_from_the_fermi_level": {"−1.5 to 0 eV": 0.45, "−0.3 to 0 eV": 0.17, "0 to 0.3 eV": 0.13, "0 to 1.5 eV": 0.34}, "shares_at_the_fermi_level_percent": {"Mo 4d": 72, "P 3p": 15, "As 4p": 6, "As 4s": 1, "the rest": 7}, "states_at_the_fermi_level_per_eV_per_atom_of_its_element": {"Mo 4d": 0.36, "As 4s": 0.006, "As 4p": 0.059, "P 3p": 0.049}}, "ground_state": {"method": "r²SCAN", "program": "our DFT code", "energy_above_hull_meV_per_atom": 31, "magnetic_order": "none"}, "notes_on_the_results": {"notes": ["Within 1.5 eV of the Fermi level the density of states, per eV and atom and averaged over about 0.1 eV, is highest (0.69) at −0.90 eV. Within 1.5 eV of the Fermi level it is lowest (0.091) at +0.30 eV."]}, "run_times": {"this_property": ["Our DFT code, r²SCAN single point with density of states (6 atoms, 1,008 k-points, 5,733-point k-mesh for the density of states): 55 s on 16 vCPUs (AMD EPYC)."]}}